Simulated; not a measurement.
{"formula": "Sn5Se6", "space_group": "C2/m", "property": "lattice thermal conductivity", "of": {"temperature_K": 300}, "method": {"name": "the phonons' Boltzmann equation with three-phonon, four-phonon and isotope scattering but none by electrons, and wave-like tunnelling between branches, on forces from r²SCAN+rVV10", "program": "The DFT code, phono3py 4.13 and FourPhonon 1.3, with our own scripts for the force constants", "known_error": "Our test against measurement left out runs that failed such a check."}, "notes": ["An element's sites are numbered in the order in which the structure lists them.", "The supercells' electrons are smeared by 0.2 eV, which weakens any anomaly that comes from the Fermi surface.", "Wavevectors q are in the reciprocal axes of the conventional cell.", "The values leave out spin–orbit coupling."], "caution": "Some of these results are doubtful; see the notes after them.", "values": {"conductivity_W_per_m_K": null}, "structure": {"cell": {"a": 7.126, "b": 12.371, "c": 7.151, "beta": 109.31}, "sites": [["Sn", "2a", 0, 0, 0], ["Sn", "4g", 0, 0.3317, 0], ["Sn", "4h", 0, 0.1635, 0.5], ["Se", "4i", 0.2434, 0, 0.7406], ["Se", "8j", 0.2459, 0.1698, 0.2474]], "relaxed_in": "r²SCAN+rVV10", "starting_structure": "a calculated one from the Alexandria database"}, "ground_state": {"method": "r²SCAN+rVV10", "program": "dft", "energy_above_hull_meV_per_atom": 46, "magnetic_order": "none"}, "notes_on_the_results": {"notes": ["The conductivity isn't settled, since the fitted force constants miss the cubic forces by 25.1%, where the limit is 25%. That is a failure of the fit, which in a magnet or a metal can come of the electrons changing their state as the atoms move.", "The solution itself came to 1.30 W/(m K), as a mean over directions. That and the figures below may be far off, and count as no values. The force constants were fitted to the forces in 128 randomly displaced supercells, without the long-range forces of Born charges, which need a gap.", "By direction, the solution came to 1.22 W/(m K) along a, 1.25 along b and 1.47 along c, and its principal values are 1.17, 1.25 and 1.48. The lowest lies 5° from the normal to b and c.", "In r²SCAN+rVV10 the crystal has no gap, or one of under 0.1 eV. Heat that electrons carry, which is most of a good metal's, is left out, and so is their scattering of phonons. In our test, InAs, InSb and black phosphorus, whose calculated gaps are under 0.1 eV, came within 13% of their measured conductivities. Cu, TiC and θ-TaN came within 15% of the lattice's part in published calculations that have that scattering, but W was 4 times as high. Al was about 2 to 3.5 times as high as published even without it. TiN, HfN, TaC and NbC, which were checked for their high values, were 4 to 9 times as high as published lattice parts.", "The heat capacity is 1.50 MJ/(m³ K). In displacements as large as classical thermal motion's, the cubic forces are 25% of the harmonic ones. The strongest bonds set that figure, which says little of a loosely held atom. Over all the modes, most of which carry little heat, the phonons' widths are on average 4.2% of their frequencies. Four-phonon collisions make 13% of the scattering of those that carry the heat.", "Half of the heat is carried by phonons below 37 cm⁻¹, and nine tenths below 109, in a spectrum that reaches 161. Half is carried by free paths of over 9.0 nm, in modes that hold 2.2% of the heat capacity. Half is carried by phonons that are faster than 1.6 km/s, and half by those that live longer than 4.6 ps. These medians follow whichever modes still carry the heat, so more scattering can raise them.", "By frequency, in steps of 20 cm⁻¹ from zero, the shares of the heat are 22, 34, 17, 6, 6, 9 and 4%, with 2% above 140. By branch, counted from the lowest at each wavevector, the first 6 carry 34, 21, 14, 2, 2 and 2%, and the other 27 together 26%.", "These are the 8 modes with the largest shares of the heat on this mesh of 810 wavevectors, each with its number of equivalent wavevectors, its frequency, speed and lifetime, and their joint share: branch 1 at q = (0, 1/5, 0), ×2, 8 cm⁻¹, 1.4 km/s, 120 ps, 1.7%; branch 1 at q = (0, 1/5, 1/9), ×4, 11 cm⁻¹, 1.7 km/s, 51 ps, 1.7%; branch 1 at q = (1/9, 1/5, 0), ×4, 11 cm⁻¹, 1.7 km/s, 48 ps, 1.6%; branch 3 at q = (0, 0, 1/9), ×2, 18 cm⁻¹, 3.2 km/s, 21 ps, 1.4%; branch 3 at q = (1/9, 0, 0), ×2, 17 cm⁻¹, 3.0 km/s, 22 ps, 1.3%; branch 2 at q = (0, 1/5, 1/9), ×4, 16 cm⁻¹, 2.9 km/s, 12 ps, 1.2%; branch 2 at q = (1/9, 1/5, 0), ×4, 16 cm⁻¹, 2.8 km/s, 12 ps, 1.1%; branch 2 at q = (1/9, 0, −1/9), ×2, 9 cm⁻¹, 1.4 km/s, 71 ps, 1.0%. The modes nearest Γ also stand for the longer waves that the mesh misses, so their shares, and those of the lowest frequencies, depend on the mesh.", "It would be 15% higher without four-phonon scattering, 1% higher with one isotope of each element, and 1% lower by relaxation times, which treat every collision as resisting the flow. Tunnelling between modes gives 27% of it, or 0.35 W/(m K), which is left out of the shares of the heat above. Our own correction for the longest sound waves, which phono3py's mesh samples poorly, gives 6% of the conductivity. In grains of 100 nm, whose walls scatter every phonon, it is 1.16 W/(m K), or 89% as much. Of the heat in those grains, tunnelling aside, half is carried below 40 cm⁻¹ and nine tenths below 112, and the lowest three branches carry 63%. With the bulk crystal's tunnelling, the conductivity within such a grain is 1.11 W/(m K) along a, 1.09 along b and 1.32 along c. Tunnelling isn't calculated again for the mean values without four-phonon scattering, with one isotope of each element and in grains, but is held at 0.35 W/(m K).", "By the fitted force constants, the lowest optical mode at Γ is 60 cm⁻¹, with 63% of its kinetic energy on Sn (61% on Sn2) and 37% on Se (32% on Se2); and the lowest mode of the waves that double the cell, at q = (1/2, 1/2, 0), is 32 cm⁻¹, with 51% of its kinetic energy on Sn (24% on Sn3 and 16% on Sn1) and 49% on Se (33% on Se2 and 16% on Se1). Under 40 cm⁻¹ the fit can be off by tens of cm⁻¹, and can hide a weak instability.", "At 300 K its phonons are strongly damped. Heat then also shifts their frequencies, which is left out, and can change the value by a third or more. This cell is nearly made up of copies of a smaller one, whose branches it folds together, so tunnelling's share isn't settled. In our test, on structures that a learned potential relaxed and with its forces, practically pure MgO, Si and AlN in cells of 16 to 64 atoms got 11 to 25% less conductivity than in their own cells, and up to 22% of it counted as tunnelling, against under 1%.", "A separate calculation of its harmonic spectrum, by frozen waves, found no imaginary mode at its own wavevectors."]}, "run_times": {"this_property": ["Drawing of randomly displaced supercells: 1 s on 4 vCPUs (AMD EPYC).", "r²SCAN+rVV10 single point, 132 runs: from 17 s (33 atoms, 16 k-points) to 1.9 min (55 atoms, 36 k-points) on 16 vCPUs (AMD EPYC), summing to 1.8 h.", "phono3py and FourPhonon, phonon Boltzmann transport with three-phonon scattering and randomly sampled four-phonon processes, after a fit of force constants to given forces (11 atoms, 810 three-phonon q-points): 7.0 min on 16 vCPUs (Intel Xeon).", "Together these used 30 vCPU-hours."]}}